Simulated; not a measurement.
{"what": "The passage of one Ta atom through monolayer 1H-WS₂ with one S vacancy in the upper face.", "series": ["Metals through monolayer 1H-WS₂ with one S vacancy in the upper face (the metal changes)", "Ta through openings in monolayer 1H-WS₂ (the opening changes)", "Ta through sheets with one chalcogen vacancy in the upper face (the sheet changes)"], "method": "Plane-wave PAW DFT in our DFT code, with a smooth cutoff about 330 eV, Gaussian smearing of 0.01 eV, a dipole correction and a search for lower electronic states at each minimum and top. Structures, and every value that names no other method, are from r²SCAN+rVV10 on Γ alone, at its own lattice constant. The values of HSE06+rVV10, rev-vdW-DF2, RPBE are single points at those structures, and not their own minima or saddles. HSE06's rVV10 has our DFT code's own fitted damping. RPBE has no dispersion. Each value under energies includes the change that r²SCAN+rVV10 gave on a Γ-centred 3×3 k-mesh. The periodic cell is neutral, with one guest, and the sheet free-standing, with no substrate, metal film or field. Energies are static, with no zero-point or thermal terms, and with collinear spin and no spin–orbit coupling.", "search": "The learned potential PET-MAD-S 1.6 proposed the structures: it dropped the atom on up to ten spots of each face (or of one, where they're alike) and put it at 16 random places in the sheet, all within 2.4 Å of the defect's middle, and relaxed 13 ways through, of which 3 had their minima relaxed in DFT. The minima and tops given here were then relaxed in r²SCAN+rVV10, with every atom free and the cell fixed, the tops by a climbing elastic band. The atom was also dropped into the widest channel in r²SCAN+rVV10 itself. The path is the lowest over all those hops, which may be joined through copies by symmetry. Hops that looked far lower than the highest weren't climbed. No path was tried on which the atom stays behind in place of one of the sheet's, so a lower route may exist.", "lab_check": "The barriers are unchecked, as we found no measured one for a metal's passage through a known opening. Against related measurements, mostly on supported sheets or bulk crystals, r²SCAN+rVV10 missed two of our marks. Taking a top under the free atom's energy plus 0.3 eV as passable, it gave 4 of 5 reported outcomes (3 of them inferred with DFT's help), but not the only one that was blocked, Au at bilayer silica. For K on graphene it gave a binding 46% (0.46 eV) stronger, and a height just over 7% lower, than those on graphite, against marks of 25% and 7%. It met our marks on 6 bond lengths in graphene's holes (1.2% off on average; 4 are EXAFS fits of N-doped carbon powders) and on adatoms' sites and magnetism (5 of 6 right, but not Co's site).", "known_errors": "The search can miss a lower path or minimum. A second one, with other random starts and twice the effort, moved 5 of 58 random cases' barriers by over 0.1 eV: one down by 0.4 eV (53%), and four up by 8 to 14%. Another learned potential led DFT to a barrier over 0.1 eV lower in 2 of 27 (by 4 to 5%), and to such a deeper minimum in 1 of 28 (by 7% of its binding). Cells about twice as large moved 10 barriers by 0.05 eV on average (1.5% of their mean, but 45% of the smallest), and their binding energies by up to 7%, though the cases that depend most on the k-mesh weren't among them. In 4 cases VASP, on the same structures, differed by up to 0.02 eV in the barrier (at most 8%) and up to 0.13 eV in the binding energy (29% of that one).", "definitions": "A minimum counts if the guest has pulled none of the sheet's atoms from its place and lies within 3.2 Å of the defect's axis, or else only where no other was found. A landing is the lowest such one that an atom dropped from that side relaxed into, which can lie within the sheet, or at which the proposed paths stopped at over 2.1 Å from the middle on that side, if the way from there has the same top. A barrier is the path's top over that landing, so it leaves out the energy to get away again afterwards. The binding energy is the free atom's and the empty sheet's, less that of the deepest minimum that counts, which needn't lie on the path. A height is over the sheet's middle plane, as that lies about the atom. The solid metal is bcc Ta.", "empty_sheet": {"cell": "W27S53", "unstrained_lattice_constant_A": 3.17, "faces_are_alike": false, "widest_straight_channel_radius_to_the_nuclei_A": 1.76, "cell_moment_muB": {"r²SCAN+rVV10": 0.0, "HSE06+rVV10": 0.0, "rev-vdW-DF2": 0.0, "RPBE": 0.0}, "highest_filled_and_lowest_empty_level_from_the_upper_vacuum_eV": {"r²SCAN+rVV10": [-5.93, -4.42], "HSE06+rVV10": [-6.2, -4.24]}, "about": "This is the lowest form that was found from starts near the plain cut. One whose atoms have hopped to other sites could be lower.", "largest_move_as_the_opening_relaxed_A": 0.14}, "free_atom_moment_muB": {"r²SCAN+rVV10": 3.0, "HSE06+rVV10": 3.0, "rev-vdW-DF2": 3.0, "RPBE": 3.0}, "outcome": "On the way from below the atom meets a trap, out of which it has to climb about 3.1 eV in r²SCAN+rVV10, more than the barrier from that side.", "energies": {"barrier_from_above_eV": {"r²SCAN+rVV10": 4.16, "HSE06+rVV10": 4.36, "rev-vdW-DF2": 3.92, "RPBE": 3.85}, "barrier_from_below_eV": {"r²SCAN+rVV10": 0.85, "HSE06+rVV10": 0.83, "rev-vdW-DF2": 0.51, "RPBE": 0.73}, "binding_energy_eV": {"r²SCAN+rVV10": 5.96, "HSE06+rVV10": 6.07, "rev-vdW-DF2": 5.86, "RPBE": 4.91}, "top_over_the_free_atom_eV": {"r²SCAN+rVV10": -1.8, "HSE06+rVV10": -1.7, "rev-vdW-DF2": -1.95, "RPBE": -1.06}, "deepest_minimum_over_the_solid_metal_eV": {"r²SCAN+rVV10": 2.34}, "top_over_the_solid_metal_eV": {"r²SCAN+rVV10": 6.51}, "deepest_minimum_over_an_adatom_on_the_perfect_sheet_eV": {"r²SCAN+rVV10": -3.61, "HSE06+rVV10": -3.9, "rev-vdW-DF2": -3.62, "RPBE": -3.36}, "top_over_an_adatom_on_the_perfect_sheet_eV": {"r²SCAN+rVV10": 0.55, "HSE06+rVV10": 0.46, "rev-vdW-DF2": 0.29, "RPBE": 0.49}}, "agreement": {"barrier_from_above": "The 4 functionals span 0.51 eV (12% of r²SCAN+rVV10's value), and agree on the sign.", "binding_energy": "The 4 functionals span 1.16 eV (19% of r²SCAN+rVV10's value), and agree on the sign.", "top_over_the_free_atom": "The 4 functionals span 0.89 eV (49% of r²SCAN+rVV10's value), and agree on the sign."}, "rates": {"about": "log₁₀ of the passages a second of an atom at the upper landing, by Arrhenius's law with an assumed, and not calculated, attempt frequency of 10¹³ per second. It leaves out getting away on the far side, and the atom's leaving by easier ways.", "at_100_C": {"r²SCAN+rVV10": -43.2, "HSE06+rVV10": -45.9, "rev-vdW-DF2": -39.9, "RPBE": -39.0, "spread_in_decades": 6.9}, "at_400_C": {"r²SCAN+rVV10": -18.1, "HSE06+rVV10": -19.6, "rev-vdW-DF2": -16.3, "RPBE": -15.8, "spread_in_decades": 3.8}}, "landing_from_above": {"height_A": 1.96, "nearest_neighbours_A": {"W": [2.6, 2.6, 2.88], "S": [2.67, 2.67]}, "guest_hirshfeld_moment_muB": 0.77, "guest_bader_charge_e": 0.91, "largest_move_of_a_sheet_atom_A": 0.14, "cell_moment_muB": {"r²SCAN+rVV10": 1.0, "HSE06+rVV10": 1.0, "rev-vdW-DF2": 1.0, "RPBE": 1.0}, "highest_filled_and_lowest_empty_level_from_the_upper_vacuum_eV": {"r²SCAN+rVV10": [-4.5, -3.77], "HSE06+rVV10": [-4.79, -3.59]}}, "landing_from_below": {"height_A": -3.07, "nearest_neighbours_A": {"S": [2.4, 2.4, 2.45], "W": [3.06]}, "guest_hirshfeld_moment_muB": 2.78, "guest_bader_charge_e": 0.96, "largest_move_of_a_sheet_atom_A": 0.13, "cell_moment_muB": {"r²SCAN+rVV10": 5.0, "HSE06+rVV10": 5.0, "rev-vdW-DF2": 4.79, "RPBE": 5.0}, "highest_filled_and_lowest_empty_level_from_the_upper_vacuum_eV": {"r²SCAN+rVV10": [-4.82, -4.49], "HSE06+rVV10": [-5.06, -4.29]}}, "top_of_the_path": {"height_A": -1.46, "nearest_neighbours_A": {"S": [2.29, 2.36, 2.54, 2.58], "W": [2.5, 2.74, 2.96, 3.39]}, "guest_hirshfeld_moment_muB": 0.04, "guest_bader_charge_e": 1.33, "sheet_bonds_opened": ["S–W from 2.38 to 4.25 Å", "S–W from 2.39 to 3.32 Å", "S–W from 2.43 to 3.17 Å"], "largest_move_of_a_sheet_atom_A": 0.98, "cell_moment_muB": {"r²SCAN+rVV10": 1.0, "HSE06+rVV10": 1.0, "rev-vdW-DF2": 1.0, "RPBE": 1.0}, "highest_filled_and_lowest_empty_level_from_the_upper_vacuum_eV": {"r²SCAN+rVV10": [-5.37, -4.97], "HSE06+rVV10": [-5.66, -4.88]}, "energy_of_bending_the_sheet_alone_eV": 8.25}, "path": {"about": "From above to below, in r²SCAN+rVV10, without the finer mesh. Energies count from the landing from above, and the images' include the smearing's entropy.", "steps": [{"minimum_eV": 0.0, "height_A": 1.96, "nearest_neighbours_A": {"W": [2.6, 2.6, 2.88], "S": [2.67, 2.67]}}, {"hop": "climbed", "top_eV": 4.1, "images_height_A": [1.96, 1.58, 0.71, 0.42, -0.24, -0.88, -1.46, -1.79, -2.12], "images_eV": [0.0, 2.15, 3.73, 3.88, 2.98, 3.36, 4.1, 2.86, 1.2], "images_cell_moment_muB": [1.0, 1.0, 1.0, 1.0, 1.0, 1.0, 1.0, 1.0, 1.0], "its_dips_relaxed": [{"minimum_eV": 0.77, "height_A": -0.14, "nearest_neighbours_A": {"S": [2.4, 2.41, 2.43, 2.57], "W": [2.7, 2.99, 3.02, 3.05, 3.13, 3.28, 3.34]}}]}, {"minimum_eV": 1.2, "height_A": -2.12, "nearest_neighbours_A": {"S": [2.18, 2.54, 2.54], "W": [2.67, 2.67, 3.09]}}, {"hop": "climbed", "top_eV": "at one of its ends", "images_height_A": [-2.12, -2.15, -2.12, -2.28, -2.49, -2.42], "images_eV": [1.2, 1.61, 1.29, 2.09, 3.06, 3.55], "images_cell_moment_muB": [1.0, 1.0, 1.0, 1.0, 1.0, 1.0], "its_dips_relaxed": [{"minimum_eV": 1.2, "height_A": -2.12, "nearest_neighbours_A": {"S": [2.18, 2.54, 2.54], "W": [2.67, 2.67, 3.09]}}]}, {"minimum_eV": 3.55, "height_A": -2.42, "nearest_neighbours_A": {"S": [2.21, 2.43, 2.43], "W": [2.59]}}, {"hop": "climbed", "top_eV": 3.86, "images_height_A": [-2.42, -2.69, -2.78, -2.84, -3.07], "images_eV": [3.55, 3.86, 3.65, 3.33, 3.31], "images_cell_moment_muB": [1.0, 3.0, 3.0, 3.0, 5.0]}, {"minimum_eV": 3.31, "height_A": -3.07, "nearest_neighbours_A": {"S": [2.4, 2.4, 2.45], "W": [3.06]}}], "crosses_this_far_from_the_axis_A": 1.4, "higher_paths_tops_eV": [4.74]}, "structures": {"about": "Cartesian positions in Å, from r²SCAN+rVV10, of the guest and of 24 of the sheet's atoms about its way.", "cell": [[14.265, 8.236, 0.0], [-14.265, 8.236, 0.0], [0.0, 0.0, 17.0]], "empty": ["W 3.14 -1.81 -0.03", "W 1.51 0.87 -0.09", "S 3.07 0.00 1.52", "S 3.16 0.02 -1.60", "W -1.51 0.87 -0.09", "S 0.00 0.00 -1.70", "S -1.54 2.66 1.52", "S -1.60 2.73 -1.60", "W 0.00 3.63 -0.03", "S 1.54 2.66 1.52", "S 1.60 2.73 -1.60", "W -1.57 -4.56 0.00", "S 0.00 -5.47 1.58", "W -3.14 -1.81 -0.03", "S -1.54 -2.66 1.52", "S -1.56 -2.75 -1.60", "W 1.57 -4.56 0.00", "W 0.00 -1.75 -0.09", "S 1.54 -2.66 1.52", "S 1.56 -2.75 -1.60", "S -4.72 -2.72 1.56", "W -4.73 0.92 0.01", "S -3.07 0.00 1.52", "S -3.16 0.02 -1.60"], "landing_from_above": ["Ta -0.40 -0.23 1.82", "W 3.18 -1.82 -0.03", "W 1.50 0.87 -0.04", "S 3.08 0.00 1.55", "S 3.17 0.01 -1.58", "W -1.59 0.90 -0.19", "S 0.00 0.00 -1.74", "S -1.52 2.65 1.50", "S -1.57 2.83 -1.65", "W 0.02 3.66 -0.03", "S 1.54 2.67 1.55", "S 1.59 2.74 -1.58", "W -1.57 -4.55 -0.01", "S 0.00 -5.46 1.57", "W -3.19 -1.84 -0.07", "S -1.55 -2.62 1.52", "S -1.65 -2.79 -1.66", "W 1.58 -4.55 -0.01", "W -0.02 -1.83 -0.19", "S 1.54 -2.64 1.50", "S 1.67 -2.77 -1.65", "S -4.74 -2.73 1.55", "W -4.73 0.91 -0.01", "S -3.04 -0.04 1.52", "S -3.24 -0.03 -1.66"], "landing_from_below": ["Ta 0.00 -1.92 -3.18", "W 3.17 -1.79 -0.05", "W 1.58 0.84 -0.11", "S 3.09 -0.01 1.53", "S 3.21 0.03 -1.63", "W -1.58 0.84 -0.11", "S 0.00 0.06 -1.74", "S -1.55 2.63 1.51", "S -1.61 2.74 -1.60", "W 0.00 3.61 -0.03", "S 1.55 2.63 1.51", "S 1.61 2.74 -1.60", "W -1.56 -4.56 -0.01", "S 0.00 -5.46 1.57", "W -3.17 -1.79 -0.05", "S -1.53 -2.63 1.47", "S -1.66 -2.78 -1.68", "W 1.56 -4.56 -0.01", "W 0.00 -1.72 -0.13", "S 1.53 -2.63 1.48", "S 1.66 -2.78 -1.68", "S -4.72 -2.72 1.56", "W -4.75 0.92 0.00", "S -3.09 -0.01 1.53", "S -3.21 0.03 -1.63"], "top_of_the_path": ["Ta -0.65 -1.23 -1.50", "W 3.08 -1.76 0.06", "W 1.51 1.07 -0.26", "S 3.01 0.16 1.45", "S 3.18 0.02 -1.60", "W -1.34 1.15 -0.34", "S 0.20 0.74 -2.31", "S -1.48 2.71 1.46", "S -1.62 2.98 -1.75", "W 0.02 3.76 -0.11", "S 1.52 2.74 1.46", "S 1.71 2.96 -1.65", "W -1.64 -4.71 0.03", "S -0.03 -5.56 1.63", "W -3.14 -2.02 -0.10", "S -1.78 -2.96 1.73", "S -1.92 -3.19 -1.88", "W 1.45 -4.63 0.00", "W 0.10 -2.34 0.62", "S 1.75 -2.30 2.13", "S 1.43 -2.68 -1.44", "S -4.74 -2.76 1.57", "W -4.62 0.87 -0.08", "S -2.83 -0.03 1.29", "S -2.97 -0.13 -1.73"]}, "run_times": ["relaxation with r²SCAN+rVV10 in our DFT code (3 atoms): 5 s on 8 vCPUs (AMD EPYC).", "starting structures, relaxed by the learned potential PET-MAD-S 1.6 (80 atoms): 53 s on 4 vCPUs (AMD EPYC).", "r²SCAN+rVV10 relaxations in our DFT code, with searches for lower electronic states, 31 runs (80 to 81 atoms): 63 to 678 s each on 16 vCPUs (AMD EPYC).", "a search for resting places and paths, by the learned potential PET-MAD-S 1.6 (81 atoms): 4,133 s on 8 vCPUs (AMD EPYC).", "r²SCAN+rVV10 climbing elastic band in our DFT code, with a search for lower electronic states at its top, 9 runs (81 atoms): 854 to 2,613 s each on 16 vCPUs (AMD EPYC, Intel Xeon).", "single points in our DFT code, with searches for lower electronic states, by r²SCAN+rVV10, rev-vdW-DF2, RPBE, 5 runs (1 to 81 atoms): 50 to 439 s each on 16 vCPUs (AMD EPYC).", "HSE06+rVV10 single point in our DFT code, started from r²SCAN+rVV10's, with searches for lower electronic states, 5 runs (1 to 81 atoms): 14 to 44 s each on one H200.", "single points in our DFT code, with searches for lower electronic states, by r²SCAN+rVV10 (80 atoms): 137 s on 16 vCPUs (AMD EPYC).", "r²SCAN+rVV10 relaxation of the solid metal in our DFT code (1 atoms): 18 s on 8 vCPUs (AMD EPYC)."]}